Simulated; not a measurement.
{"formula": "Ba3Sc2O6", "space_group": "I4/mmm", "property": "Seebeck coefficient against doping and temperature", "of": {"carriers": "holes"}, "method": {"name": "Boltzmann equation at a constant relaxation time, on HSE06's bands with spin–orbit coupling, as our own script fitted them to its levels and r²SCAN's", "program": "The DFT code and BoltzTraP2 26.3.1", "known_error": "In our only tests with gaps over 1 eV in r²SCAN, on three oxides and TiCoSb, whose gaps reach 2.2 eV, it fell short of all 14 measured coefficients, typically by a third. Our checks add no k-points between the lines that a note describes, so a value can occasionally be off by several times what they show, above all where many bands cross near an edge, as in a supercell."}, "notes": ["Each mass is that of one parabolic band with as many holes and the same conductivity or Seebeck coefficient.", "While one sign of carrier conducts, the coefficient depends on how the relaxation time changes with energy, and not on its length. The second set of values has scattering in proportion to the density of states, which in doped crystals missed measurements by more, nearly always falling short, and sometimes had the wrong sign.", "Doping only moves the Fermi level in the static crystal's bands, which is crude at 10²¹ per cm³. Phonon drag and polarons are left out, and whether the crystal can be so doped or so heated isn't calculated.", "The remaining notes are on the crystal's structure and ground state.", "The gap in r²SCAN is typically 20 to 30% too narrow, by our tests."], "caution": "Some of these results are doubtful; see the notes after them.", "structure": {"cell": {"a": 4.149, "c": 21.417}, "sites": [["Ba", "2a", 0, 0, 0], ["Ba", "4e", 0, 0, 0.1817], ["Sc", "4e", 0, 0, 0.3971], ["O", "4e", 0, 0, 0.3058], ["O", "8g", 0, 0.5, 0.0856]], "relaxed_in": "r²SCAN", "starting_structure": "a calculated one, made by putting other elements into a structure from the Materials Project or the Crystallography Open Database and relaxing it with the learned potential PET-OMat"}, "values": {"net_doping_per_cm3": [1e+18, 1e+19, 1e+20, 1e+21], "seebeck_coefficient_microvolt_per_K": {"300 K": [579, 382, 192, 77], "600 K": [688, 490, 297, 135], "900 K": [750, 552, 356, 175]}, "seebeck_coefficient_with_scattering_by_density_of_states_microvolt_per_K": {"300 K": [541, 342, 140, 40], "600 K": [619, 421, 226, 82], "900 K": [680, 482, 286, 119]}, "seebeck_coefficient_by_axis_microvolt_per_K": {"a": {"300 K": [579, 382, 192, 77], "600 K": [688, 490, 297, 135], "900 K": [750, 552, 356, 175]}, "c": {"300 K": [null, null, null, null], "600 K": [null, null, null, null], "900 K": [null, null, null, null]}}, "conductivity_over_relaxation_time_1e18_per_ohm_m_s": {"300 K": [0.019, 0.19, 1.8, 12], "600 K": [0.015, 0.15, 1.4, 12], "900 K": [0.013, 0.13, 1.3, 12]}, "conductivity_over_relaxation_time_by_axis_1e18_per_ohm_m_s": {"a": {"300 K": [0.028, 0.28, 2.7, 18], "600 K": [0.022, 0.22, 2.1, 18], "900 K": [0.019, 0.19, 1.9, 17]}, "c": {"300 K": [null, null, null, null], "600 K": [null, null, null, null], "900 K": [null, null, null, null]}}, "fermi_level_below_the_valence_band_top_eV": {"300 K": [-0.12, -0.06, 0.01, 0.13], "600 K": [-0.3, -0.18, -0.05, 0.11], "900 K": [-0.49, -0.32, -0.13, 0.08]}, "conductivity_mass_in_electron_masses": {"300 K": [1.5, 1.5, 1.6, 2.3], "600 K": [1.9, 1.9, 2.0, 2.3], "900 K": [2.2, 2.2, 2.2, 2.4]}, "seebeck_mass_in_electron_masses": {"300 K": [1.9, 1.9, 1.9, 2.7], "600 K": [2.3, 2.3, 2.3, 2.6], "900 K": [2.4, 2.4, 2.5, 2.6]}, "highest_power_factor_over_relaxation_time_1e10_W_per_m_K2_s": {"300 K": 7.4, "600 K": 22, "900 K": 36}, "doping_at_that_power_factor_per_cm3": {"300 K": 8e+20, "600 K": 1e+21, "900 K": 1e+21}, "seebeck_coefficient_at_that_power_factor_microvolt_per_K": {"300 K": 86, "600 K": 135, "900 K": 175}, "with_a_coefficient_of_at_least_100_microvolt_per_K": {"highest_power_factor_over_relaxation_time_1e10_W_per_m_K2_s": {"300 K": 7.2}, "doping_at_that_power_factor_per_cm3": {"300 K": 5e+20}, "seebeck_coefficient_at_that_power_factor_microvolt_per_K": {"300 K": 100}}, "gap_of_these_bands_eV": 3.42}, "ground_state": {"method": "r²SCAN", "program": "dft", "energy_above_hull_meV_per_atom": 0, "magnetic_order": "none"}, "notes_on_the_results": {"notes": ["The bands are r²SCAN's, corrected by a fit to HSE06's own levels at 44 k-points. Near the edges the fit misses a point that is left out of it by about 2 meV, on average.", "The bands have a gap of 3.42 eV, against a gap of 2.41 eV in r²SCAN with spin–orbit coupling.", "Within 0.3 eV of their top, the valence bands have maxima at the zone-boundary point k = (0.5, 0.5, 0.5) (one valley) and at the zone-boundary point k = (0.5, 0.5, 0) (one valley, 0.08 eV lower). Here k is in the reciprocal axes of the conventional cell. Valleys with a barrier of under 15 meV between them count as one. Where two bands cross, the interpolation can make the crossing look like a valley.", "The sums count the calculated bands' states within 1.2 eV of the band edges, with BoltzTraP2's limit on the Fermi function's argument (fd._FD_XMAX) set to 60. For the second set, our script finds the mean squared velocity at each energy in bins of 0.005 meV, on up to eight randomly shifted k-meshes.", "BoltzTraP2 interpolated the bands from 212 k-points that symmetry leaves distinct, and misses further points near the edges by about 1 meV. The crystal's lattice planes lie up to 10.7 Å apart, so each k-point near a band edge was put on a line of 12 across the zone, at right angles to those planes. As a check, the sums were repeated with lines of half as many, and with a Fourier series that is smoother from one line to the next, each time with other random shifts. That changes the given tables of Seebeck coefficients and conductivities by 5% or less, with a coefficient's size taken as at least 86 μV/K and at most 500. Any that it changes by over 5%, or doesn't give, is null, as is an axis's coefficient wherever its conductivity is. So is any mass or power factor that rests on one, or itself changes by over 10%, or whose best doping isn't settled. The values along an axis are null wherever it conducts under 2% as well as the best, since the fit's errors of a few meV can exceed the bands' own dispersion along it.", "The values without an axis are for grains of all orientations side by side. It can conduct under 5% as well along c as it does at best, so the coefficient there is of little use.", "The highest power factor is sought among the dopings of 10¹⁷ to 10²¹ per cm³ that give the coefficient the carriers' own sign, and leave the Fermi level within 0.5 eV of the gap. At 600 and 900 K it is still rising at one of those limits. At 300 K its coefficient is under 100 μV/K in size, so the carriers' own conduction of heat would leave a poor thermoelectric."]}, "run_times": {"this_property": ["r²SCAN+SOC single point with band energies, 4 runs (11 atoms, 64 k-points): from 7 s (bands at 9 k-points) to 21 s (bands at 129 k-points) on 16 vCPUs, summing to 57 s.", "r²SCAN+SOC single point with band energies (11 atoms, 64 k-points, bands at 6 k-points): 15 s on 4 vCPUs (AMD EPYC).", "Gaussian-process model of a hybrid's correction to the bands, 3 runs: 1 s each on 4 vCPUs (AMD EPYC), summing to 3 s.", "HSE06+SOC single point with band energies, 2 runs (11 atoms, 25 k-points, light settings): 79 s (bands at 21 k-points) and 81 s (bands at 17 k-points) on 16 vCPUs (AMD EPYC).", "BoltzTraP2, band interpolation and Boltzmann transport, 3 runs (11 atoms, 7 bands): from 9 s to 12 s (both of those: 212 irreducible k-points) on 4 vCPUs (AMD EPYC), summing to 31 s.", "BoltzTraP2, band interpolation and search for valleys (11 atoms, 7 bands, 89 irreducible k-points): 3 s on 4 vCPUs (AMD EPYC).", "Together these used 61 vCPU-minutes."]}}